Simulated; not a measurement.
{"formula": "CrVAsO6", "space_group": "P4_2nm", "property": "electric field gradients and quadrupole couplings", "method": {"name": "r²SCAN+U (U = 1 eV on Cr and 1 eV on V)", "program": "dft", "known_error": "In our tests on 74 crystals, none a known magnet or with a U, 83 quadrupole couplings lay typically 10% from the measured ones, but small ones can be far off, and in four salts with nearly degenerate d orbitals Fe's Mössbauer splittings were mostly 1.6 to 3 times too large."}, "notes": ["The gradients are for atoms at rest. Vzz is the tensor's principal value of largest size. A coupling is the size of eQVzz/h, for the isotope's tabulated quadrupole moment Q (Stone, IAEA, INDC(NDS)-0833, 2021). A site's number counts its element's sites in the structure's order.", "The gradients are those of the magnetic state, whose order, uneven filling of the orbitals or slight distortion can give a site a gradient or an asymmetry that the structure's symmetry forbids. Where it makes a site's atoms differ, the largest is given. An NQR line leaves out the hyperfine field of that order, which would split it.", "The remaining notes are on the crystal's structure and ground state.", "In our tests on oxides, the gap in r²SCAN with a U missed measured ones by 0.5 eV on average, and was about as often too wide as too narrow.", "r²SCAN+U can choose the wrong magnetic order, or give one to a crystal that really has none."], "caution": "Some of these results are doubtful; see the notes after them.", "values": {"sites": {"Cr": {"Vzz_1e21_V_per_m2": 1.12, "asymmetry": 0.87, "isotope": "53Cr", "quadrupole_coupling_size_MHz": 4.07, "highest_NQR_line_MHz": 2.28}, "V": {"Vzz_1e21_V_per_m2": 9.48, "asymmetry": 0.1, "isotope": "51V", "quadrupole_coupling_size_MHz": 11.9, "highest_NQR_line_MHz": 2.55}, "As": {"Vzz_1e21_V_per_m2": 1.25, "asymmetry": 0.4, "Vzz_axis": "at right angles to c", "isotope": "75As", "quadrupole_coupling_size_MHz": 9.39, "highest_NQR_line_MHz": 4.82}, "O1": {"Vzz_1e21_V_per_m2": 8.82, "asymmetry": 0.77, "isotope": "17O", "quadrupole_coupling_size_MHz": 5.46, "highest_NQR_line_MHz": 1.5}, "O2": {"Vzz_1e21_V_per_m2": 9.67, "asymmetry": 0.99, "isotope": "17O", "quadrupole_coupling_size_MHz": 5.99, "highest_NQR_line_MHz": 1.59}, "O3": {"Vzz_1e21_V_per_m2": 10.7, "asymmetry": 0.68, "isotope": "17O", "quadrupole_coupling_size_MHz": 6.62, "highest_NQR_line_MHz": 1.85}}}, "structure": {"cell": {"a": 4.441, "c": 8.74}, "sites": [["Cr", "2a", 0, 0, 0], ["V", "2a", 0, 0, 0.3309], ["As", "2a", 0, 0, 0.6642], ["O", "4c", 0.1883, 0.1883, 0.503], ["O", "4c", 0.1944, 0.1944, 0.8217], ["O", "4c", 0.2077, 0.2077, 0.1662]], "relaxed_in": "r²SCAN+U (U = 1 eV on Cr and 1 eV on V)", "starting_structure": "a calculated one from the Alexandria database"}, "ground_state": {"method": "r²SCAN+U", "program": "dft", "energy_above_hull_meV_per_atom": 0, "magnetic_order": "antiferromagnetic"}, "notes_on_the_results": {"notes": ["By Löwdin's projections, As's p orbital along the axis of Vzz holds 0.65 electrons, and the two across it 0.66 each on average. These counts move charge from anions to cations, so they compare only between sites with like neighbours, and to about 0.03 electron. In our tests an imbalance of under 0.2 electron followed the gradient poorly.", "Where the asymmetry is near 1, Vzz's sign and axis say little.", "The remaining notes are on the crystal's structure and ground state.", "The electrons with a U may settle in several states, and this is the lowest that a search found in this cell."]}, "run_times": {"this_property": ["r²SCAN+U single point with electric field gradients (18 atoms, 216 k-points, spin-polarised): 22 s on 16 vCPUs (AMD EPYC).", "r²SCAN+U single point (18 atoms, 216 k-points, spin-polarised): 36 s on 16 vCPUs (AMD EPYC).", "Together these used 15 vCPU-minutes."]}}